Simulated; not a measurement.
{"formula": "Pt4Sb3As", "space_group": "P-6m2", "property": "optical response and colour of a metal", "method": {"name": "r²SCAN", "program": "dft", "known_error": "In our tests on 21 metals, its reflectance near 633 nm missed the measured one by 4 percentage points in the median, but by 19 to 28 in copper, TiN and AuAl₂, and in an earlier test by 38 in VN."}, "notes": ["The spectrum is that of independent particles, without local fields or spin–orbit coupling. The free electrons' damping isn't calculated, but taken as 0.1 eV. The transitions between bands are smeared by 0.1 eV, and their lifetimes, which would smooth peaks and dips, are left out.", "A reflectance is a flat surface's at normal incidence, and the colour is that of its mirror reflection in daylight. They and ε are means over polarisations. The film is free-standing and has that mean ε, and the sunlight is AM1.5G. The sphere is far smaller than the wavelength, and a value for a range is a mean over photon energy.", "The lowest plasmon is taken as the first energy at which ε₁ rises through zero with an ε₂ under 2, or under 5 if that zero is sharp. The strongest peak of energy loss can lie far higher. Over 8 eV ε₁ often grazes zero, so the plasmon can be many eV wide, and another zero could have counted. Its energy hasn't been tested against measurement."], "structure": {"cell": {"a": 4.113, "c": 11.017}, "sites": [["Pt", "2g", 0, 0, 0.1264], ["Pt", "2g", 0, 0, 0.3786], ["Sb", "1c", "1/3", "2/3", 0], ["Sb", "2i", "2/3", "1/3", 0.2581], ["As", "1d", "1/3", "2/3", 0.5]], "relaxed_in": "r²SCAN", "starting_structure": "a calculated one, made by putting other elements into a structure from the Materials Project or the Crystallography Open Database and relaxing it with the learned potential PET-OMat"}, "values": {"unscreened_plasma_energy_of_free_electrons_eV": 5.83, "least_unscreened_plasma_energy_over_polarisations_eV": 5.44, "polarisation_of_plasmon_and_onset": "none, as they are those of the mean ε", "lowest_plasmon_eV": 17.64, "interband_onset_eV": null, "reflectance_percent": {"450 nm": 61, "550 nm": 66, "633 nm": 72, "650 nm": 73}, "permittivity_at_633_nm": {"ε1": -16, "ε2": 18}, "interband_ε2": {"0.5 eV": 89, "0.75 eV": 56, "1 eV": 43, "1.25 eV": 38, "1.5 eV": 32, "2 eV": 16, "3 eV": 8.4, "5 eV": 8.4}, "plasmonic_quality_−ε1/ε2_at_633_nm": 0.9, "colour_CIELAB": {"L*": 86, "a*": 1, "b*": 6, "C*": 6}, "sunlight_absorbed_by_an_opaque_piece_percent": 29, "daylight_through_a_10_nm_film_percent": 26, "width_of_hyperbolic_range_eV": 0.0, "absorption_of_a_small_sphere_in_water_um2_per_um3": {"400 to 700 nm": 20, "700 to 1350 nm": 3.2}, "mean_interband_ε2_from_800_to_2500_nm": 48}, "ground_state": {"method": "r²SCAN", "program": "dft", "energy_above_hull_meV_per_atom": 83, "magnetic_order": "none"}, "notes_on_the_results": {"notes": ["The free electrons' plasma energy is 5.83 eV (6.0 across c and 5.4 along c). The mean ε₁ first rises through zero at 3.56 eV, but with an ε₂ of 8.0 that is too damped to count as a plasmon. The lowest zero that is sharp, or has little loss, is the plasmon at 17.64 eV.", "Up to 8 eV, the mean ε₂ of the transitions between bands has a local peak of 9.3 at 4.5 eV. It is already over 1 at 0.3 eV, the lowest energy that is looked at, so no onset is given. A clear window, in which it stays under 1 just above the plasmon, is looked for only where the plasmon lies under 5 eV.", "At 633 nm, depending on the polarisation, it reflects 73% across c and 71% along c, a contrast of 2 points.", "Between 0.5 and 5 eV, a small sphere of it in water absorbs with its most prominent peak at 3.24 eV, where its cross-section for each volume is 51 μm² per μm³ and ε is −2.2 + 4.2i for the polarisation that absorbs most. The sphere's plasmon needs ε₁ near −3.5 and a small ε₂.", "From 3.43 eV to 5.49 eV, ε₁ is negative for one polarisation and positive for another. But to count as hyperbolic it has to be larger in size than ε₂ in both, and no such range is 0.05 eV wide. Within that stretch it comes nearest at 5.34 eV, where ε is −1.6 + 8.5i across c and 1.8 + 9.9i along c."]}, "run_times": {"this_property": ["r²SCAN single point with independent-particle optics (8 atoms, 484 k-points, 135 bands, k·p interpolation between the k-points): 4.2 min on 4 vCPUs (Intel Xeon)."]}}